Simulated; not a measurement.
{"formula": "Ta3Mo2Au", "space_group": "P4/mmm", "property": "optical response and colour of a metal", "method": {"name": "r²SCAN", "program": "dft", "known_error": "In our tests on 21 metals, its reflectance near 633 nm missed the measured one by 4 percentage points in the median, but by 19 to 28 in copper, TiN and AuAl₂, and in an earlier test by 38 in VN."}, "notes": ["The spectrum is that of independent particles, without local fields or spin–orbit coupling. The free electrons' damping isn't calculated, but taken as 0.1 eV. The transitions between bands are smeared by 0.1 eV, and their lifetimes, which would smooth peaks and dips, are left out.", "A reflectance is a flat surface's at normal incidence, and the colour is that of its mirror reflection in daylight. They and ε are means over polarisations. The film is free-standing and has that mean ε, and the sunlight is AM1.5G. The sphere is far smaller than the wavelength, and a value for a range is a mean over photon energy.", "The lowest plasmon is taken as the first energy at which ε₁ rises through zero with an ε₂ under 2, or under 5 if that zero is sharp. The strongest peak of energy loss can lie far higher. Over 8 eV ε₁ often grazes zero, so the plasmon can be many eV wide, and another zero could have counted. Its energy hasn't been tested against measurement."], "structure": {"cell": {"a": 3.276, "c": 9.531}, "sites": [["Ta", "1a", 0, 0, 0], ["Ta", "2g", 0, 0, 0.3214], ["Mo", "2h", 0.5, 0.5, 0.1696], ["Au", "1d", 0.5, 0.5, 0.5]], "relaxed_in": "r²SCAN", "starting_structure": "a calculated one from the Alexandria database"}, "values": {"unscreened_plasma_energy_of_free_electrons_eV": 4.57, "least_unscreened_plasma_energy_over_polarisations_eV": 4.42, "polarisation_of_plasmon_and_onset": "none, as they are those of the mean ε", "lowest_plasmon_eV": 14.98, "interband_onset_eV": null, "reflectance_percent": {"450 nm": 54, "550 nm": 58, "633 nm": 59, "650 nm": 59}, "permittivity_at_633_nm": {"ε1": 5.1, "ε2": 33}, "interband_ε2": {"0.5 eV": 51, "0.75 eV": 36, "1 eV": 32, "1.25 eV": 31, "1.5 eV": 29, "2 eV": 32, "3 eV": 19, "5 eV": 15}, "colour_CIELAB": {"L*": 81, "a*": 0, "b*": 4, "C*": 4}, "sunlight_absorbed_by_an_opaque_piece_percent": 41, "daylight_through_a_10_nm_film_percent": 15, "width_of_hyperbolic_range_eV": 0.0, "absorption_of_a_small_sphere_in_water_um2_per_um3": {"400 to 700 nm": 11, "700 to 1350 nm": 4.0}, "mean_interband_ε2_from_800_to_2500_nm": 34}, "ground_state": {"method": "r²SCAN", "program": "dft", "energy_above_hull_meV_per_atom": 61, "magnetic_order": "none"}, "notes_on_the_results": {"notes": ["The free electrons' plasma energy is 4.57 eV (4.4 across c and 4.8 along c). The mean ε₁ first rises through zero at 0.94 eV, but with an ε₂ of 35 that is too damped to count as a plasmon. The lowest zero that is sharp, or has little loss, is the plasmon at 14.98 eV.", "The mean ε₂ of the transitions between bands is already over 1 at 0.3 eV, the lowest energy that is looked at, so no onset is given. A clear window, in which it stays under 1 just above the plasmon, is looked for only where the plasmon lies under 5 eV.", "At 633 nm, depending on the polarisation, it reflects 58% across c and 62% along c, a contrast of 4 points.", "The absorption of a small sphere of it in water has no strong, clear peak between 0.5 and 5 eV, but rises to 35 μm² per μm³ by 5 eV. The sphere's plasmon needs ε₁ near −3.5 and a small ε₂.", "From 2.25 eV to 2.59 eV, ε₁ is negative for one polarisation and positive for another, and that is the widest of several such stretches. But to count as hyperbolic it has to be larger in size than ε₂ in both, and no such range is 0.05 eV wide. Within that stretch it comes nearest at 2.42 eV, where ε is 2.6 + 23i across c and −2.7 + 23i along c."]}, "run_times": {"this_property": ["r²SCAN single point with independent-particle optics (6 atoms, 588 k-points, 147-point k-mesh for the optics, 100 bands, k·p interpolation between the k-points): 27 s on 4 vCPUs (AMD EPYC)."]}}